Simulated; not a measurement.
{"formula": "TiO2", "space_group": "Pbcn", "property": "Seebeck coefficient against doping and temperature", "of": {"carriers": "electrons"}, "method": {"name": "Boltzmann equation at a constant relaxation time, on HSE06's bands with spin–orbit coupling, as our own script fitted them to its levels and r²SCAN's", "program": "The DFT code and BoltzTraP2 26.3.1"}, "notes": ["BoltzTraP2 interpolated the bands from 391 k-points that symmetry leaves distinct, and misses further points near the edges by about 2 meV.", "Each mass is that of one parabolic band with as many electrons and the same conductivity or Seebeck coefficient.", "The values without an axis are for grains of all orientations side by side.", "While one sign of carrier conducts, the coefficient depends on how the relaxation time changes with energy, and not on its length. The second set of values has scattering in proportion to the density of states, which in doped crystals missed measurements by more, nearly always falling short, and sometimes had the wrong sign.", "Doping only moves the Fermi level in the static crystal's bands, which is crude at 10²¹ per cm³. Phonon drag and polarons are left out, and whether the crystal can be so doped or so heated isn't calculated.", "The remaining notes are on the crystal's structure and ground state.", "A real form can lie above another if it is made at high pressure or temperature. DFT can also misrank two forms, as r²SCAN puts rutile above anatase, and hcp Co above bcc.", "In a wide-gap oxide of Ti, V, Nb, Ta, Mo or W, the gap in r²SCAN is typically 0 to 15% below the measured edge of absorption, by our tests."], "caution": "Some of these results are doubtful; see the notes after them.", "values": {"net_doping_per_cm3": [1e+18, 1e+19, 1e+20, 1e+21], "seebeck_coefficient_microvolt_per_K": {"300 K": [-757, -559, -364, -186], "600 K": [-854, -655, -457, -263], "900 K": [-899, -701, -503, -306]}, "seebeck_coefficient_with_scattering_by_density_of_states_microvolt_per_K": {"300 K": [-627, -429, -238, -95], "600 K": [-769, -570, -374, -191], "900 K": [-842, -644, -446, -255]}, "seebeck_coefficient_by_axis_microvolt_per_K": {"a": {"300 K": [-762, -564, -370, -193], "600 K": [-865, -666, -469, -275], "900 K": [-909, -711, -512, -316]}, "b": {"300 K": [-750, -552, -358, -180], "600 K": [-843, -645, -447, -252], "900 K": [-890, -692, -494, -297]}, "c": {"300 K": [-756, -558, -363, -182], "600 K": [-846, -648, -450, -255], "900 K": [-891, -692, -494, -297]}}, "conductivity_over_relaxation_time_1e18_per_ohm_m_s": {"300 K": [0.011, 0.11, 1.1, 9.6], "600 K": [0.0077, 0.077, 0.76, 7.3], "900 K": [0.0062, 0.062, 0.62, 6.0]}, "conductivity_over_relaxation_time_by_axis_1e18_per_ohm_m_s": {"a": {"300 K": [0.013, 0.13, 1.3, 12], "600 K": [0.01, 0.1, 1.0, 9.8], "900 K": [0.0087, 0.087, 0.86, 8.5]}, "b": {"300 K": [0.0076, 0.076, 0.75, 6.7], "600 K": [0.0051, 0.051, 0.5, 4.8], "900 K": [0.0039, 0.039, 0.39, 3.8]}, "c": {"300 K": [0.011, 0.11, 1.1, 10], "600 K": [0.0078, 0.078, 0.77, 7.3], "900 K": [0.006, 0.06, 0.6, 5.8]}}, "fermi_level_above_the_conduction_band_bottom_eV": {"300 K": [-0.15, -0.09, -0.03, 0.04], "600 K": [-0.38, -0.26, -0.14, -0.02], "900 K": [-0.63, -0.45, -0.27, -0.09]}, "conductivity_mass_in_electron_masses": {"300 K": [2.6, 2.6, 2.7, 2.9], "600 K": [3.7, 3.7, 3.7, 3.9], "900 K": [4.6, 4.6, 4.6, 4.7]}, "seebeck_mass_in_electron_masses": {"300 K": [7.7, 7.7, 7.9, 8.5], "600 K": [8.1, 8.1, 8.1, 8.1], "900 K": [7.7, 7.7, 7.7, 7.7]}, "highest_power_factor_over_relaxation_time_1e10_W_per_m_K2_s": {"300 K": 33, "600 K": 51, "900 K": 56}, "doping_at_that_power_factor_per_cm3": {"300 K": 1e+21, "600 K": 1e+21, "900 K": 1e+21}, "seebeck_coefficient_at_that_power_factor_microvolt_per_K": {"300 K": -186, "600 K": -263, "900 K": -306}, "gap_of_these_bands_eV": 4.19}, "structure": {"cell": {"a": 4.545, "b": 5.513, "c": 4.894}, "sites": [["Ti", "4c", 0, 0.1757, 0.25], ["O", "8d", 0.2289, 0.1182, 0.5808]], "relaxed_in": "r²SCAN", "starting_structure": "a measured one from the Crystallography Open Database"}, "ground_state": {"method": "r²SCAN", "program": "dft", "energy_above_hull_meV_per_atom": 8, "magnetic_order": "none"}, "notes_on_the_results": {"notes": ["The bands are r²SCAN's, corrected by a fit to HSE06's own levels at 46 k-points. Near the edges the fit misses a point that is left out of it by about 6 meV, on average.", "The bands have a gap of 4.19 eV, against a gap of 3.05 eV in r²SCAN with spin–orbit coupling.", "Within 0.3 eV of their bottom, the conduction bands have minima at the zone-boundary point k = (0, 0, 0.5) (one valley, shared by 2 bands), at a point near k = (0, 0.18, 0.11) (4 valleys, 0.04 eV higher), at a point near k = (0, 0.5, 0.21) (2 valleys, 0.13 eV higher), at a point near k = (0.5, 0.5, 0.25) (2 valleys, 0.19 eV higher) and further off at other points. Here k is in the reciprocal axes of the conventional cell. Valleys with a barrier of under 15 meV between them count as one.", "The highest power factor is sought among the dopings of 10¹⁷ to 10²¹ per cm³ that give the coefficient the carriers' own sign, and leave the Fermi level within 0.5 eV of the gap. At 300, 600 and 900 K it is still rising at one of those limits.", "The remaining notes are on the crystal's structure and ground state.", "The crystal lies 8 meV per atom above another structure of this formula, a measured one (COD 7206075) in space group I4_1/amd."], "on_the_method": {"known_error": "In our only tests with gaps over 1 eV in r²SCAN, on three oxides and TiCoSb, whose gaps reach 2.2 eV, it fell short of all 14 measured coefficients, typically by a third."}}, "run_times": {"this_property": ["r²SCAN+SOC single point with band energies, 7 runs (12 atoms, 72 k-points): from 9 s (bands at 12 k-points) to 20 s (bands at 123 k-points) on 16 vCPUs, summing to 96 s.", "Gaussian-process model of a hybrid's correction to the bands, 3 runs: 3 to 5 s each on 4 vCPUs, summing to 11 s.", "HSE06+SOC single point with band energies, 2 runs (12 atoms, 36 k-points, light settings): 64 s (bands at 15 k-points) and 94 s (bands at 19 k-points) on 16 vCPUs (AMD EPYC).", "BoltzTraP2, band interpolation and Boltzmann transport (12 atoms, 15 bands, 391 irreducible k-points): 10 s on 4 vCPUs (AMD EPYC).", "BoltzTraP2, band interpolation and search for valleys (12 atoms, 15 bands, 391 irreducible k-points): 5 s on 4 vCPUs (AMD EPYC).", "Together these used 69 vCPU-minutes."]}}